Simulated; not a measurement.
{"formula": "NaAu3Ge", "space_group": "Pa-3", "property": "band gap", "method": {"name": "HSE06, without phonons or spin–orbit coupling", "program": "dft", "known_error": "In our tests HSE06 closed several narrow gaps, of up to 0.3 eV, and an optical one of 0.75 eV. A zero can also be false where the real crystal has a lower symmetry."}, "caution": "Some of these results are doubtful; see the notes after them.", "structure": {"cell": {"a": 9.09}, "sites": [["Na", "8c", 0.0988, 0.0988, 0.0988], ["Au", "24d", 0.092, 0.7319, 0.1358], ["Ge", "8c", 0.3847, 0.3847, 0.3847]], "relaxed_in": "r²SCAN", "starting_structure": "a measured one from the Crystallography Open Database"}, "values": {"band_gap_eV": 0.0, "band_gap_with_spin_orbit_eV": null}, "ground_state": {"method": "r²SCAN", "program": "dft", "energy_above_hull_meV_per_atom": 0, "band_gap_eV": 0.0, "band_gap_with_spin_orbit_eV": 0.0, "magnetic_order": "none"}, "notes_on_the_results": {"notes": ["The bands touch, cross or nearly do, so any gap is under 0.05 eV.", "The band edges aren't followed once the gap has closed, so how far the bands overlap or have crossed is unknown.", "With spin–orbit coupling a gap may open where bands touch or cross.", "HSE06 with spin–orbit coupling gave no result. By the plan of the DFT code, the quick way to the hybrid's levels with spin–orbit coupling needs more memory than this cell's run had here, and no run with more gave a result. Another build or program may need far less.", "The remaining notes are on the crystal's structure and ground state.", "The ground state's bands, in r²SCAN, touch or overlap only slightly, and that functional can close a real gap."]}, "run_times": {"this_property": ["HSE06 single point with band energies, 2 runs (40 atoms): 45 s (2×2×2 k-mesh, bands at 6 k-points) and 79 s (3×3×3 k-mesh, bands at 3 k-points) on 32 vCPUs (AMD EPYC).", "The DFT code, check of an input that wasn't run, unfinished: 8 s on 32 vCPUs (AMD EPYC).", "Together these used 70 vCPU-minutes."]}}